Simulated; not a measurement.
{"formula": "WP4O12", "space_group": "C2/m", "property": "effective masses", "method": {"name": "r²SCAN+U without spin–orbit coupling or phonons, as the bare bands' conductivity masses, averaged over each edge's carriers at 300 K", "program": "The DFT code and BoltzTraP2 26.3.1"}, "notes": ["A carrier's mass is the harmonic mean over directions.", "The distance to the next band is the least at one k-point, among the states within 0.1 eV of the edge.", "Spin–orbit coupling on its heavy atoms can change the masses markedly.", "The moments are held in their order, which a real crystal may have lost at 300 K. Another order, even of nearly the same energy, can halve or double a heavy mass.", "Values are capped at 50 mₑ. A heavier mass is only rough, and the interpolation's noise can make it far too light.", "These masses can depend strongly on the U, and with the same U two codes differed by a quarter in one of our tests. Real carriers in such a crystal may hop as small polarons, which are left out.", "The remaining notes are on the crystal's structure and ground state.", "The gap in r²SCAN+U may be too narrow, but a U on Mo or W can also open a gap in a crystal that is really a metal.", "The magnetic orders were compared without spin–orbit coupling, which is strong on W, and can change which is lowest.", "r²SCAN+U can choose the wrong magnetic order, or give one to a crystal that really has none."], "caution": "Some of these results are doubtful; see the notes after them.", "structure": {"cell": {"a": 17.366, "b": 12.775, "c": 5.313, "beta": 104.69}, "sites": [["W", "4e", 0.25, 0.25, 0], ["P", "8j", 0.0801, 0.2268, 0.165], ["P", "8j", 0.1921, 0.3819, 0.4607], ["O", "4g", 0, 0.2805, 0], ["O", "4i", 0.3305, 0, 0.6098], ["O", "8j", 0.0714, 0.1331, 0.3071], ["O", "8j", 0.1096, 0.3279, 0.3587], ["O", "8j", 0.136, 0.2273, -0.018], ["O", "8j", 0.2189, 0.3742, 0.7535], ["O", "8j", 0.2514, 0.3455, 0.3189]], "relaxed_in": "r²SCAN+U (U = 3 eV on W)", "starting_structure": "a calculated one from the Materials Project"}, "values": {"electron_mass_mₑ": "over 50", "electron_masses_by_direction_mₑ": {"at 12° from c": 42, "at 12° from the normal to the bc plane": "over 50", "along b": "over 50"}, "electron_density_of_states_mass_mₑ": 14, "effective_density_of_conduction_states_at_300_K_per_cm3": 1.4e+21, "distance_to_the_next_conduction_band_of_its_spin_eV": 0.0, "hole_mass_mₑ": "over 50", "hole_masses_by_direction_mₑ": {"at 3° from c": "over 50", "at 3° from the normal to the bc plane": "over 50", "along b": "over 50"}, "hole_density_of_states_mass_mₑ": 23, "effective_density_of_valence_states_at_300_K_per_cm3": 2.8e+21, "distance_to_the_next_valence_band_of_its_spin_eV": 0.0}, "ground_state": {"method": "r²SCAN+U", "program": "dft", "energy_above_hull_meV_per_atom": 46, "magnetic_order": "antiferromagnetic"}, "notes_on_the_results": {"notes": ["Electrons: 41.8 mₑ at 12° from c, 93 at 12° from the normal to the bc plane and 580 along b, with a harmonic mean of 83. Their density-of-states mass, with all bands and valleys, is 14.4 mₑ. At the edge's own wavevector, the next band of its spin lies 0.03 eV higher. Among the states within 0.1 eV of the edge, that vertical distance falls to zero.", "Holes: 480 mₑ at 3° from c, 1300 at 3° from the normal to the bc plane and over 18000 along b, with a harmonic mean of 1000. Their density-of-states mass, with all bands and valleys, is 23.2 mₑ. At the edge's own wavevector, the next band of its spin lies 0.01 eV lower. Among the states within 0.1 eV of the edge, that vertical distance falls to zero.", "The magnetic cell is twice as large as the crystal's primitive cell. That folds the bands, so the next band can be the same one, brought from another wavevector.", "A check of the slopes at some points suggests that the interpolation makes the holes about 8% too heavy.", "The remaining notes are on the crystal's structure and ground state.", "The crystal's relaxation moved far from the starting structure.", "Another structure of this formula, one from the Materials Project in space group C2/c, lies 36 meV per atom below the crystal."], "on_the_method": {"known_error": "We have no test on magnets or on bands as narrow as its electrons' and holes', whose masses depend strongly on the functional and the U, and whose real carriers often hop as small polarons."}}, "run_times": {"this_property": ["r²SCAN+U single point with band energies, 7 runs (68 atoms, 45 k-points, spin-polarised): from 38 s (bands at 2 k-points) to 5.8 min (bands at 160 k-points) on 16 vCPUs (AMD EPYC), summing to 25 min.", "BoltzTraP2, band interpolation and Boltzmann transport (68 atoms, 12 bands, 17 irreducible k-points): 3 s on 4 vCPUs (AMD EPYC).", "Together these used 6.7 vCPU-hours."]}}